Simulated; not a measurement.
{"formula": "Cs2S5O16", "space_group": "P2_1", "property": "elastic stiffness", "method": {"name": "r²SCAN, from the stresses under strains of about 1% with the atoms relaxed, at 0 K", "program": "dft", "known_error": "In our tests of r²SCAN on semiconductors and insulators without moments, the bulk modulus was typically 6% from the measured one (167 crystals), and the shear modulus 4%, mostly too high (57)."}, "notes": ["The constants are the independent ones, in Voigt's notation, with x along a and y in the plane of a and b.", "The first three moduli are a polycrystal's, as Hill's means of Reuss's and Voigt's bounds, and they give the sound speeds and the Debye temperature. The hydrostatic bulk modulus is a single crystal's, in the limit of zero pressure. The minimum conductivity is Cahill's estimate of what vibrations alone would carry in the same solid fully disordered, at high temperature, and isn't the crystal's.", "An elastically stable crystal can still have unstable vibrations.", "The remaining notes are on the crystal's structure and ground state.", "The gap in r²SCAN is typically 20 to 30% too narrow, by our tests."], "structure": {"cell": {"a": 9.038, "b": 8.747, "c": 9.88, "beta": 101.46}, "sites": [["Cs", "2a", 0.1172, 0, 0.3548], ["Cs", "2a", 0.3604, 0.2471, 0.8982], ["S", "2a", -0.0007, 1.0005, 0.7232], ["S", "2a", 0.123, 0.8064, 0.9842], ["S", "2a", 0.3048, 0.4397, 0.2325], ["S", "2a", 0.3426, 0.6396, 0.713], ["S", "2a", 0.4716, 0.6301, 0.4467], ["O", "2a", 0.0051, 0.3378, 0.9546], ["O", "2a", 0.0327, 0.3676, 0.3604], ["O", "2a", 0.0329, 0.1414, 0.663], ["O", "2a", 0.1124, 0.6804, 0.8904], ["O", "2a", 0.1093, 0.9781, 0.8573], ["O", "2a", 0.1575, 0.5433, 0.2159], ["O", "2a", 0.2284, 0.5346, 0.6487], ["O", "2a", 0.266, 0.2826, 0.2169], ["O", "2a", 0.2685, 0.8497, 0.0605], ["O", "2a", 0.3219, 0.7992, 0.6871], ["O", "2a", 0.3647, 0.7471, 0.3983], ["O", "2a", 0.3809, 0.4619, 0.3889], ["O", "2a", 0.3912, 0.5106, 0.1444], ["O", "2a", 0.3888, 0.1261, 0.5997], ["O", "2a", 0.4396, 0.5916, 0.8385], ["O", "2a", 0.4955, 0.5958, 0.5969]], "relaxed_in": "r²SCAN", "starting_structure": "a calculated one from the Materials Cloud three-dimensional crystals database, as copied in the data set Massive Atomic Diversity"}, "values": {"bulk_modulus_GPa": 13.6, "shear_modulus_GPa": 5.9, "young_modulus_GPa": 15.4, "poisson_ratio": 0.31, "elastically_stable": true, "elastic_constants_GPa": {"C11": 21.1, "C12": 11.6, "C13": 10.3, "C22": 17.7, "C23": 8.1, "C33": 24.8, "C44": 6.1, "C55": 6.8, "C66": 6.5, "C15": 0.7, "C25": 0.4, "C35": -1.4, "C46": 1.3}, "density_g_per_cm3": 2.96, "hydrostatic_bulk_modulus_GPa": 13.5, "bulk_modulus_bounds_GPa": [13.5, 13.7], "shear_modulus_bounds_GPa": [5.6, 6.1], "universal_anisotropy_index": 0.46, "bulk_over_shear_modulus": 2.32, "young_moduli_along_x_y_z_GPa": [12.2, 11.0, 18.8], "linear_compressibilities_along_x_y_z_per_TPa": [17.5, 35.1, 21.6], "longitudinal_sound_speed_km_per_s": 2.69, "transverse_sound_speed_km_per_s": 1.41, "mean_sound_speed_km_per_s": 1.58, "debye_temperature_K": 184, "minimum_lattice_thermal_conductivity_W_per_m_K": 0.47}, "ground_state": {"method": "r²SCAN", "program": "dft", "energy_above_hull_meV_per_atom": 0, "magnetic_order": "none"}, "run_times": {"this_property": ["r²SCAN relaxation in a fixed cell for the elastic constants, 9 runs (46 atoms, 24 k-points): from 58 s to 4.3 min (both of those: 10 steps) on 16 vCPUs, summing to 21 min."]}}